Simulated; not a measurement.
{"formula": "AuAlSe2", "space_group": "P2_1/m", "property": "Bader charges", "method": {"name": "r²SCAN+rVV10, with Bader's analysis of the density", "program": "our DFT code", "known_error": "In our tests on over 100 crystals, our DFT code's and VASP's mean charges of an element differed by 0.01 e in the median, and by about 0.3 e at most, in perchlorates, where our DFT code's match a calculation with all the electrons."}, "notes": ["Sites are numbered by element in the order of the structure's list, and are given only where an element's atoms differ by 0.05 e or more.", "A Bader charge is not an oxidation state: in a salt it's usually smaller, and in an alloy it also counts how the atoms share the space.", "Our own script averages the atoms' charges, and gives any maximum of the density on a bond between two like atoms of a non-metal or metalloid to those atoms.", "Electrons between the atoms, as in an electride, count as an atom's unless the density has a maximum there.", "The values leave out spin–orbit coupling."], "caution": "The crystal's structure or ground state is in some doubt; see the notes after the results.", "structure": {"cell": {"a": 7.669, "b": 3.783, "c": 7.954, "beta": 116.75}, "sites": [["Au", "2e", 0.1064, 0.25, 0.1155], ["Al", "2e", 0.5228, 0.25, 0.85], ["Se", "2e", 0.6961, 0.25, 0.1961], ["Se", "2e", 0.6949, 0.25, 0.6704]], "relaxed_in": "r²SCAN+rVV10", "starting_structure": "a calculated one from the Alexandria database"}, "values": {"mean_charges_e": {"Au": -0.01, "Al": 2.21, "Se": -1.1}, "charges_of_unlike_sites_e": {"Se1": -1.48, "Se2": -0.72}, "mean_basin_volumes_Å3": {"Au": 24.2, "Al": 6.2, "Se": 34.3}}, "ground_state": {"method": "r²SCAN+rVV10", "program": "our DFT code", "energy_above_hull_meV_per_atom": 90, "magnetic_order": "none"}, "notes_on_the_results": {"notes": ["The basins leave out 4% of the cell, where the density is under 0.001 electrons per bohr³.", "The remaining notes are on the crystal's structure and ground state.", "Another structure of this formula, one built by analogy with a form of AuAlTe₂, in space group Ibam, lies 89 meV per atom below the crystal."]}, "run_times": {"this_property": ["Our DFT code, r²SCAN+rVV10 single point with Bader charges (8 atoms, 462 k-points): 18 s on 16 vCPUs (AMD EPYC)."]}}